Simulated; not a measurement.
{"formula": "Li2Ca(CO3)2", "space_group": "R-3", "property": "refractive index and optical absorption", "method": {"name": "r²SCAN+rVV10 by independent particles, moved to HSE06's gap, without excitons, local fields, phonons or spin–orbit coupling", "program": "dft", "known_error": "In our tests on 54 crystals with direct gaps over 1.2 eV, it missed the refractive index measured below the gap by 3% on average, while Abbe numbers were about a quarter too high, and absorption near the edge was often only half the measured."}, "notes": ["Local fields, which are strong in a molecule or a molecular ion, would lower the index most along its bonds, and can halve the birefringence, though they hardly changed a carbonate's.", "The onsets share the error of HSE06's gap. In our tests on 19 crystals other than halides to which it gave over 6 eV, HSE06 missed the measured gap, mostly an edge of absorption, by 0.65 eV on average, and was usually too narrow.", "Coordinates of k are in the reciprocal axes of the conventional cell.", "The remaining notes are on the crystal's structure and ground state.", "The gap in r²SCAN+rVV10 is typically 20 to 30% too narrow, by our tests."], "caution": "Some of these results are doubtful; see the notes after them.", "values": {"refractive_index_at_long_wavelengths": 1.61, "electronic_permittivity": 2.58, "refractive_index_at_589_nm": 1.62, "refractive_index_at_589_nm_by_polarisation": {"across c": 1.67, "along c": 1.51}, "birefringence_at_long_wavelengths": 0.151, "birefringence_at_589_nm": 0.159, "abbe_number": 67, "onset_of_direct_absorption_at_1_per_μm_eV": 7.09, "onset_above_band_gap_eV": 0.58, "onset_of_direct_absorption_at_10_per_μm_eV": 8.18, "direct_absorption_at_589_nm_per_μm": 0, "efficiency_of_an_ideal_solar_cell_0.5_μm_thick_by_direct_absorption_percent": 0.0}, "structure": {"cell": {"a": 4.807, "c": 17.131}, "sites": [["Li", "6c", 0, 0, 0.2006], ["Ca", "3a", 0, 0, 0], ["C", "6c", 0, 0, 0.4203], ["O", "18f", 0.003, 0.2692, 0.4204]], "relaxed_in": "r²SCAN+rVV10", "starting_structure": "a calculated one, made by putting other elements into a structure from the Materials Project or the Crystallography Open Database and relaxing it with the learned potential PET-OMat"}, "ground_state": {"method": "r²SCAN+rVV10", "program": "dft", "energy_above_hull_meV_per_atom": 40, "magnetic_order": "none"}, "notes_on_the_results": {"notes": ["Every transition is moved up by 1.38 eV, which makes the least direct gap 7.09 eV, as in HSE06. The band gap in HSE06 is 6.51 eV, and without phonons nothing is absorbed between the two.", "The transition across r²SCAN+rVV10's least direct gap, at a point near k = (0.27, −0.24, 1.44), is weak: its Kane energy 2|p|²/m is 0.23 eV, as a mean over polarisations (0.34 across c and 0.01 along c). The first transition at that point whose mean Kane energy is 1 eV or more lies 1.79 eV higher.", "Some polarisation reaches 1 per μm at 7.09 eV, but from 7.58 to 7.77 eV none does, and only at 7.82 eV do they all. By axis, it is first reached at 7.09 eV across c and 7.82 eV along c. In between, the strongest absorption falls back to 0.61 per μm, at 7.69 eV.", "Up to 14 eV, the mean ε₂, smoothed by 0.1 eV, has peaks of 4.7 at 9.3 eV, 2.0 at 11.1 eV and 2.1 at 12.6 eV.", "A weaker band lies below the main absorption, and the onset at 1 per μm may be either's."]}, "run_times": {"this_property": ["HSE06 single point with band energies (11 atoms, 4×4×4 k-mesh, bands at 2 k-points): 13 s on 16 vCPUs (Intel Xeon).", "r²SCAN+rVV10 single point with independent-particle optics (11 atoms, 196 k-points, 65 bands, k·p interpolation between the k-points): 32 s on 4 vCPUs (Intel Xeon).", "r²SCAN+rVV10 single point with independent-particle optics (11 atoms, 196 k-points, 1 k-point for the optics, 26 empty bands): 20 s on 4 vCPUs (Intel Xeon).", "Together these used 6.9 vCPU-minutes."]}}